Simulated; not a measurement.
{"formula": "Ru3IrO8", "space_group": "Immm", "property": "Bader charges", "method": {"name": "r²SCAN, with Bader's analysis of the density", "program": "our DFT code", "known_error": "In our tests on over 100 crystals, our DFT code's and VASP's mean charges of an element differed by 0.01 e in the median, and by about 0.3 e at most, in perchlorates, where our DFT code's match a calculation with all the electrons."}, "notes": ["A Bader charge is not an oxidation state: in a salt it's usually smaller, and in an alloy it also counts how the atoms share the space.", "Our own script averages the atoms' charges, and gives any maximum of the density on a bond between two like atoms of a non-metal or metalloid to those atoms.", "Electrons between the atoms, as in an electride, count as an atom's unless the density has a maximum there.", "The values leave out spin–orbit coupling.", "The remaining notes are on the crystal's structure and ground state.", "Without a U, r²SCAN can turn an insulating oxide or halide with moments into a metal.", "The magnetic orders were compared without spin–orbit coupling, which is strong on Ru, and can change which is lowest.", "r²SCAN can give a metal moments that are too large, or that the real one lacks, and can choose the wrong order."], "structure": {"cell": {"a": 6.259, "b": 6.347, "c": 6.341}, "sites": [["Ru", "2a", 0, 0, 0], ["Ru", "4f", 0.2507, 0.5, 0], ["Ir", "2b", 0, 0.5, 0.5], ["O", "4i", 0, 0, 0.3058], ["O", "4j", 0.5, 0, 0.3061], ["O", "8n", 0.2496, 0.1941, 0]], "relaxed_in": "r²SCAN", "starting_structure": "an ordered model of a disordered alloy, made by putting other elements into a structure from the Materials Project or the Crystallography Open Database and relaxing it with the learned potential PET-OMat"}, "values": {"mean_charges_e": {"Ru": 1.86, "Ir": 1.9, "O": -0.94}, "mean_basin_volumes_Å3": {"Ru": 10.8, "Ir": 11.9, "O": 10.2}}, "ground_state": {"method": "r²SCAN", "program": "our DFT code", "energy_above_hull_meV_per_atom": 0, "magnetic_order": "ferrimagnetic"}, "run_times": {"this_property": ["Our DFT code, r²SCAN single point with Bader charges (12 atoms, 9×9×9 k-mesh, spin-polarised): 42 s on 16 vCPUs (AMD EPYC)."]}}